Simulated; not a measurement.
{"formula": "Th2NpN5", "space_group": "C2/c", "property": "relaxed structure and formation energy", "method": {"name": "r²SCAN", "program": "dft", "known_error": "On compounds of Pa to Cm in our tests, with or without rVV10, it missed over 50 measured formation enthalpies by 0.07 to 0.08 eV per atom and 147 volumes by 2.2% on average."}, "notes": ["A learned potential took the relaxation's first steps, and DFT finished it. No distortion of lower symmetry was looked for, except any that an order of spins or orbitals brings, so the crystal may be unstable against one.", "The values with spin–orbit coupling rest on a further run, with no atom moved. All the others leave it out. With Pa to Cm we haven't tested the coupling's effect on the formation energy against measurement, and it can differ much between functionals and between programs.", "The hull is built from a list of measured and predicted phases of these elements, in the same method. Most of those were relaxed by a learned potential and then loosely by DFT, which in a few left the potential's cell as it was.", "In our tests the cohesive energies of Th to Cm missed by up to 1 eV per atom.", "A label such as N1 counts that element's sites, in the structure's order.", "The formation energy is relative to fcc Th, α-Np and N₂ molecules.", "Our list of phases has no other structure of this formula, so none was compared.", "Thorium and neptunium have no stable isotopes, so this crystal is radioactive.", "Its two gaps alone don't show whether spin–orbit coupling has inverted the bands.", "With spin–orbit coupling a gap in r²SCAN is usually too narrow, unless the bands are inverted, so it needn't be nearer the real one than the gap without."], "values": {"formation_energy_eV_per_atom": -1.565, "energy_above_hull_meV_per_atom": 65, "cohesive_energy_eV_per_atom": 6.59, "band_gap_eV": 0.76, "gap_is_direct": true, "least_direct_gap_eV": 0.76, "density_g_per_cm3": 10.38, "volume_Å3_per_atom": 15.42, "magnetic_order": "none", "formation_energy_with_spin_orbit_eV_per_atom": -1.6, "band_gap_with_spin_orbit_eV": 0.55, "least_direct_gap_with_spin_orbit_eV": 0.55, "dimensions_of_bonding": 3, "is_polar": false, "nearest_neighbours_Å": {"Np–N": 1.95, "Th–N": 2.3}, "neighbours": {"Th": "7 N at 2.30 to 2.69 Å, 6 Th at 3.65 to 3.98 Å and 3 Np (1 at 3.66, 1 at 3.75 and 1 at 3.82 Å)", "Np": "6 N (2 at 1.95, 2 at 2.20 and 2 at 2.23 Å, the nearest two 180° apart) and 6 Th (2 at 3.66, 2 at 3.75 and 2 at 3.82 Å) [NpN₆ octahedron, uneven bonds, angles 77 to 103°]", "N1": "2 Np at 2.20 Å (128° apart) and 2 Th at 2.50 Å", "N2": "1 Np at 1.95 Å and 3 Th (1 at 2.49, 1 at 2.64 and 1 at 2.69 Å)", "N3": "1 Np at 2.23 Å and 3 Th (1 at 2.30, 1 at 2.38 and 1 at 2.52 Å)"}, "shortest_distances_of_other_pairs_Å": {"Np–Np": 3.96}, "lowest_mixture_of_other_formulas": [{"formula": "Th3NpN6", "space_group": "R-3", "share_of_atoms": 0.625, "formation_energy_eV_per_atom": -1.753, "structure_is_from": "Alexandria"}, {"formula": "Th2Np2N7", "space_group": "Fd-3m", "share_of_atoms": 0.344, "formation_energy_eV_per_atom": -1.553, "structure_is_from": "Alexandria"}, {"formula": "N2", "space_group": "Pa-3", "share_of_atoms": 0.031, "formation_energy_eV_per_atom": -0.016, "structure_is_from": "the Materials Project"}], "energy_above_that_mixture_meV_per_atom": 65}, "structure": {"cell": {"a": 11.782, "b": 5.646, "c": 7.923, "beta": 110.58}, "sites": [["Th", "8f", 0.1686, 0.4662, 0.3292], ["Np", "4a", 0, 0, 0], ["N", "4e", 0, 0.1714, 0.25], ["N", "8f", 0.1294, 0.2272, 0.0273], ["N", "8f", 0.156, 0.2511, 0.6009]], "relaxed_in": "r²SCAN", "before_relaxation": {"source": "a calculated one from the Alexandria database", "space_group": "C2/c", "cell": {"a": 11.82, "b": 5.655, "c": 7.928, "beta": 110.48}, "sites": [["Th", "8f", 0.1693, 0.4678, 0.33], ["Np", "4a", 0, 0, 0], ["N", "4e", 0, 0.1703, 0.25], ["N", "8f", 0.1321, 0.2305, 0.0305], ["N", "8f", 0.1548, 0.2497, 0.6001]]}}, "notes_on_the_results": {"notes": ["Through its 7 N, Th shares edges with 6 Th and 3 Np, and corners with 1 Th and 2 Np. Through its 6 N, Np shares edges with 6 Th, and corners with 4 Th and 2 Np (Np–N–Np 128°).", "No moments survive from a start with parallel spins.", "The band gap is direct, at the zone-boundary point k = (1, 0, 0). The conduction bands are as low at a point near k = (1, 0.28, 0), to within 0.01 eV. Here k is in the reciprocal axes of the conventional cell.", "At its size, the gap in r²SCAN is typically 20 to 40% too narrow, by our tests, and can be under half the real one."]}, "run_times": {"relaxation_and_ground_state": ["The learned potential PET-OMat, first guess at the structure, which DFT may not use (16 atoms): 7 s on 4 vCPUs (Intel Xeon).", "r²SCAN single point, 2 runs (16 atoms): 20 s (60 k-points) and 2.0 min (45 k-points, spin-polarised) on 4 vCPUs (Intel Xeon).", "r²SCAN single point, 3 runs (16 atoms): from 15 s (200 k-points) to 60 s (45 k-points, spin-polarised) on 16 vCPUs (Intel Xeon), summing to 99 s.", "r²SCAN relaxation (16 atoms, 72 k-points, 10 steps): 48 s on 16 vCPUs (Intel Xeon).", "r²SCAN single point with band energies, 2 runs (16 atoms, 100 k-points): 21 s (bands at 158 k-points) and 24 s (bands at 33 k-points) on 16 vCPUs (Intel Xeon).", "r²SCAN single point with band energies (16 atoms, 100 k-points, bands at 10 k-points): 34 s on 4 vCPUs (Intel Xeon).", "r²SCAN+SOC single point with band energies, 2 runs (16 atoms, 60 k-points): 80 s (bands at 11 k-points) and 8.0 min (with a search for the band edges over many further k-points) on 16 vCPUs (Intel Xeon).", "Together these used 3.6 vCPU-hours."]}}